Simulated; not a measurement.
{"formula": "Sr3CaPa2P6", "space_group": "C2/m", "property": "electric field gradients and quadrupole couplings", "method": {"name": "r²SCAN+rVV10", "program": "dft", "known_error": "In our tests on 74 crystals, 83 quadrupole couplings of various elements lay typically 10% from the measured ones, and within 25% four times in five, though small ones can be far off."}, "notes": ["The gradients are for atoms at rest. Vzz is the tensor's principal value of largest size. A coupling is the size of eQVzz/h, for the isotope's tabulated quadrupole moment Q (Stone, IAEA, INDC(NDS)-0833, 2021). A site's number counts its element's sites in the structure's order. The gradients are calculated with harder PAW data than usual, which can change the gradients at elements other than Pa by about a tenth.", "Spin–orbit coupling is left out, which can move the gradients at and beside Pa. In our tests it moved some heavy elements' by next to nothing, and Bi's in Bi₂Se₃ by over half.", "The remaining notes are on the crystal's structure and ground state.", "Few compounds of Pa have been made, so a missing competing phase is likelier than usual.", "The gap in r²SCAN+rVV10 is typically 20 to 30% too narrow, by our tests."], "values": {"sites": {"Sr1": {"Vzz_1e21_V_per_m2": -4.92, "asymmetry": 0.19, "isotope": "87Sr", "quadrupole_coupling_size_MHz": 36.3, "highest_NQR_line_MHz": 6.03}, "Sr2": {"Vzz_1e21_V_per_m2": -3.19, "asymmetry": 0.47, "isotope": "87Sr", "quadrupole_coupling_size_MHz": 23.5, "highest_NQR_line_MHz": 3.85}, "Ca": {"Vzz_1e21_V_per_m2": 1.11, "asymmetry": 0.02, "isotope": "43Ca", "quadrupole_coupling_size_MHz": 1.1, "highest_NQR_line_MHz": 0.235}, "Pa": {"Vzz_1e21_V_per_m2": 7.48, "asymmetry": 0.15, "Vzz_axis": "at 57° to its shortest bond (to P)"}, "P1": {"Vzz_1e21_V_per_m2": -1.19, "asymmetry": 0.54}, "P2": {"Vzz_1e21_V_per_m2": -1.3, "asymmetry": 0.76}}}, "structure": {"cell": {"a": 7.214, "b": 12.493, "c": 7.317, "beta": 109.17}, "sites": [["Sr", "2a", 0, 0, 0], ["Sr", "4g", 0, 0.3378, 0], ["Ca", "2d", 0, 0.5, 0.5], ["Pa", "4h", 0, 0.1675, 0.5], ["P", "4i", 0.2204, 0, 0.7171], ["P", "8j", 0.249, 0.3238, 0.7175]], "relaxed_in": "r²SCAN+rVV10", "starting_structure": "a calculated one from the Alexandria database"}, "ground_state": {"method": "r²SCAN+rVV10", "program": "dft", "energy_above_hull_meV_per_atom": 0, "magnetic_order": "none"}, "run_times": {"this_property": ["r²SCAN+rVV10 single point with electric field gradients (12 atoms, 5×5×5 k-mesh, 800 eV cutoff): 79 s on 16 vCPUs (Intel Xeon)."]}}